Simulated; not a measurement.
{"formula": "ZnInGaS4", "space_group": "I-4", "property": "quasiparticle band gap", "method": {"name": "G₀W₀ from r²SCAN, without phonons or spin–orbit coupling, but for the values that name the coupling", "program": "dft", "known_error": "In our tests on 16 semiconductors with heavy atoms, none an oxide, G₀W₀ from r²SCAN missed the measured band gap by 0.2 eV on average without spin–orbit coupling, and by 0.13 with it."}, "notes": ["For the gap with spin–orbit coupling, each band edge is moved as the coupling moves it in r²SCAN.", "Excitons absorb light below this gap: by some tens of meV in a covalent semiconductor, by up to several tenths of an eV in an oxide, and by 1 to 4 eV where molecular ions or separate groups, such as NO₂⁻ or VO₄³⁻, hold them.", "The DFT code gives the quasiparticle levels, and our own scripts extrapolate them in plane waves and k-points and interpolate them onto a denser mesh of k-points.", "Coordinates of k are in the reciprocal axes of the conventional cell."], "caution": "Some of these results are doubtful; see the notes after them.", "structure": {"cell": {"a": 5.522, "c": 10.468}, "sites": [["Zn", "2a", 0, 0, 0], ["In", "2b", 0, 0, 0.5], ["Ga", "2c", 0, 0.5, 0.25], ["S", "8g", 0.2374, 0.2412, 0.1348]], "relaxed_in": "r²SCAN", "starting_structure": "a calculated one, made by putting other elements into a structure from the Materials Project or the Crystallography Open Database and relaxing it with the learned potential PET-OMat"}, "values": {"band_gap_eV": 3.47, "gap_type": "direct, or nearly so", "valence_top_at": "Γ", "conduction_bottom_at": "Γ", "least_direct_gap_eV": 3.47, "numerical_error_eV": 0.07, "quasiparticle_weight_at_valence_top": 0.77, "quasiparticle_weight_at_conduction_bottom": 0.8, "gap_between_the_same_states_in_r²SCAN_eV": 2.46, "gap_between_the_same_states_with_bare_exchange_eV": 9.2, "band_gap_with_spin_orbit_eV": 3.45, "least_direct_gap_with_spin_orbit_eV": 3.45}, "ground_state": {"method": "r²SCAN", "program": "dft", "energy_above_hull_meV_per_atom": 3, "band_gap_eV": 2.46, "magnetic_order": "none"}, "notes_on_the_results": {"notes": ["Other k-points, in another valley or along a flat band, lie so near an edge in energy that whether the gap is direct is too close to tell. Taken at face value, the valence band is 0.04 eV lower at a point near k = (0.17, 0, 0.33) than at Γ.", "On 32 k-points, with the screening and the empty bands cut off at 100 eV, G₀W₀'s gap is an unconverged 3.37 eV. Extrapolating the mesh, from 16 and 32 points, changes that by +0.06 eV. Extrapolating the basis, by runs with harder PAW files and cutoffs of up to 260 eV on a coarser mesh, and by a remainder that is fitted to higher cutoffs in small cells, changes it by +0.05 eV. The numerical error is about ±0.07 eV, mostly from the basis."]}, "run_times": {"this_property": ["G₀W₀@r²SCAN quasiparticle energies with their ground state, 6 runs (7 atoms): from 8 s (4 k-points, 393 bands, 100 eV screening cutoff) to 62 s (4 k-points, 1,562 bands, 260 eV screening cutoff) on 4 vCPUs (Intel Xeon), summing to 2.7 min.", "r²SCAN single point with band energies (7 atoms, 4×4×4 k-mesh, bands at 4 k-points): 5 s on 4 vCPUs (Intel Xeon).", "r²SCAN+SOC single point with band energies (7 atoms, 4×4×4 k-mesh, with a search for the band edges over many further k-points): 12 s on 16 vCPUs (Intel Xeon).", "Together these used 14 vCPU-minutes."]}}